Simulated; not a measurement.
{"formula": "Rh7Pt3", "space_group": "C2/m", "property": "Bader charges", "method": {"name": "r²SCAN, with Bader's analysis of the density", "program": "our DFT code", "known_error": "In our tests on over 100 crystals, our DFT code's and VASP's mean charges of an element differed by 0.01 e in the median, and by about 0.3 e at most, in perchlorates, where our DFT code's match a calculation with all the electrons."}, "notes": ["A Bader charge is not an oxidation state: in a salt it's usually smaller, and in an alloy it also counts how the atoms share the space.", "Our own script averages the atoms' charges, and gives any maximum of the density on a bond between two like atoms of a non-metal or metalloid to those atoms.", "Electrons between the atoms, as in an electride, count as an atom's unless the density has a maximum there.", "The values leave out spin–orbit coupling."], "structure": {"cell": {"a": 13.858, "b": 3.84, "c": 5.434, "beta": 101.31}, "sites": [["Rh", "2a", 0, 0, 0], ["Rh", "4i", 0.2004, 0, 0.5986], ["Rh", "4i", 0.3997, 0, 0.6988], ["Rh", "4i", 0.4014, 0, 0.2008], ["Pt", "2c", 0, 0, 0.5], ["Pt", "4i", 0.1985, 0, 0.101]], "relaxed_in": "r²SCAN", "starting_structure": "a calculated one from the Alexandria database"}, "values": {"mean_charges_e": {"Rh": 0.12, "Pt": -0.27}, "mean_basin_volumes_Å3": {"Rh": 13.5, "Pt": 15.7}}, "ground_state": {"method": "r²SCAN", "program": "our DFT code", "energy_above_hull_meV_per_atom": 3, "magnetic_order": "none"}, "run_times": {"this_property": ["Our DFT code, r²SCAN single point with Bader charges (10 atoms, 675 k-points): 21 s on 16 vCPUs (AMD EPYC)."]}}